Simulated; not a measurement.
{"material": "amorphous Sb₅₀Te₅₀", "family": "selector and phase-change alloys", "design": {"base": "Sb", "second": "Te", "second_percent": 50, "third": null, "third_percent": 0, "fourth": null, "fourth_percent": 0}, "nominal_atomic_percent": {"Sb": 50.0, "Te": 50.0}, "method": "One cell of this glass, which learned potentials quenched from the melt and DFT then relaxed. One cell's values scatter about the glass's. The melts were cooled under a load, which was chosen to bring six trial glasses near their measured densities. So fast a quench leaves more disorder than a real glass has, and the composition may really crystallise or unmix. VASP then calculated the cells in r²SCAN+rVV10 at one k-point, without spin. A cell counts as relaxed if no force is over 0.15 eV/Å. A learned potential proposes how the ions follow a strain or a field, and directions in which it slides are pinned. That can leave one cell's modulus a fifth too high. The moduli are Voigt's averages, an upper bound. Neighbours are counted within 0.4 Å of the sum of their covalent radii but not across four-membered rings, and their means are over the atoms. The mean bond length averages each kind of bond's median. The formation energy is from the elements' crystals and molecules, whose runs had their own cutoff and k-meshes, with no correction. The electrons' responses are plain r²SCAN's. The spectrum is of independent electrons on a finer mesh, with the empty bands raised by HSE06's shift. Tauc's line is fitted where α is 100,000 to 400,000 per cm. The index is at 1550 nm, from that spectrum alone. The index leaves out the defects' absorption, below the Tauc gap or under 0.25 eV in r²SCAN. A nearly gapless cell's index can be a fifth from the others'.", "check_against_measurements": {"summary": "Against measurements on chalcogenide films and glasses, this method's mean error, and its root-mean-square error in a change, were: density 3% low and 4% (32 cases, and 1 with no value); Young's modulus 14% low and 20% (32 cases); index 7% high and 11% (18 cases); dielectric constant κ 4% high and 24% (8 cases, and 2 with no value); Tauc gap 22% low and 29% (27 cases). Over amorphous materials of all sorts, they were 1% high and 2% for 50 bond lengths, and 1% high and 13% for 53 coordination numbers. Between like materials the Tauc gap did no better than predicting no change. There were too few cases to judge dielectric constant κ. No formation energy or thermal conductivity was compared.", "properties": {"density": {"bar": "met", "least_change_taken_as_resolved": "10%"}, "Young's modulus": {"bar": "missed, with an error in a change of 20%, against a bar of 13% and 44% for predicting no change", "least_change_taken_as_resolved": "22%"}, "refractive index": {"bar": "missed, with an error in a change of 11%, against a bar of 3.5% and 22% for predicting no change", "least_change_taken_as_resolved": "13%"}, "mean bond length": {"bar": "missed, with an error in a change of 2.7% among films, against a bar of 2% and 22% for predicting no change", "least_change_taken_as_resolved": "4%"}, "mean coordination number": {"bar": "missed, with an error in a change of 13% (15% among films), against a bar of 10% and 69% for predicting no change", "least_change_taken_as_resolved": "17%"}}, "failed": {"Tauc gap, between like materials": "an error in a change of 29%, against a bar of 9% and 24% for predicting no change"}}, "atoms_in_the_cell": {"Sb": 50, "Te": 50}, "density_g_per_cm3": 5.844, "youngs_modulus_gpa": 18.073, "mean_coordination": 2.62, "mean_bond_length_angstrom": 2.893, "formation_energy_ev_per_atom": 0.028, "refractive_index": 5.246, "tauc_gap_ev": 0.598, "bulk_modulus_gpa": 15.756, "shear_modulus_gpa": 6.904, "hse06_gap_between_levels_at_gamma_ev": 0.786, "failures": ["It gave no response to a field. The electrons didn't reach self-consistency."], "structure_from_the_learned_potential": {"cubic_cell_side_angstrom": 14.921, "positions_angstrom": {"Sb": [[5.174, 7.154, 12.102], [6.19, 14.433, 8.896], [7.651, 5.131, 12.471], [1.021, 12.536, 3.47], [1.196, 9.985, 0.146], [10.686, 0.221, 6.755], [2.534, 14.07, 7.248], [5.642, 3.093, 2.823], [4.098, 7.843, 6.771], [0.282, 10.739, 10.938], [10.097, 6.908, 14.055], [0.595, 6.535, 7.853], [7.085, 5.399, 8.295], [0.787, 8.375, 3.797], [6.598, 7.321, 1.455], [7.657, 3.436, 14.832], [0.624, 13.798, 13.479], [9.059, 8.367, 10.525], [14.711, 14.798, 9.606], [10.57, 3.701, 4.529], [4.986, 2.076, 5.543], [3.283, 5.244, 10.937], [3.377, 14.859, 4.493], [14.182, 6.984, 0.105], [7.992, 6.308, 5.6], [10.954, 2.543, 11.678], [11.166, 14.479, 3.406], [11.605, 3.671, 1.032], [0.491, 11.113, 7.243], [12.87, 8.798, 9.95], [7.19, 13.945, 3.375], [10.504, 9.101, 8.161], [4.357, 10.853, 10.334], [14.338, 14.475, 1.17], [9.094, 10.842, 0.433], [1.307, 7.336, 11.572], [2.881, 3.871, 2.393], [12.177, 6.154, 5.176], [13.473, 0.902, 7.101], [14.717, 2.853, 12.602], [12.824, 3.223, 8.696], [7.902, 10.925, 11.097], [2.307, 1.443, 0.954], [10.529, 13.972, 9.443], [10.462, 8.239, 3.517], [8.008, 14.433, 12.897], [12.362, 5.175, 13.652], [4.999, 10.756, 1.445], [10.016, 1.77, 14.446], [6.613, 8.176, 8.92]], "Te": [[6.083, 3.214, 10.98], [12.893, 2.199, 4.211], [2.951, 8.311, 1.867], [13.89, 11.423, 13.361], [9.362, 12.342, 4.28], [13.306, 0.166, 12.084], [14.175, 10.698, 2.137], [3.834, 1.192, 8.786], [4.962, 5.59, 14.515], [11.63, 8.679, 0.916], [11.577, 8.988, 12.446], [3.546, 9.385, 12.804], [2.152, 6.329, 5.269], [11.777, 10.345, 4.804], [7.202, 0.407, 6.031], [9.972, 2.941, 7.262], [2.464, 9.027, 8.839], [2.367, 1.652, 12.995], [5.6, 6.091, 4.037], [14.183, 2.402, 0.673], [7.71, 9.051, 6.391], [10.662, 6.331, 7.626], [5.009, 0.541, 1.358], [14.171, 4.471, 6.449], [13.978, 12.963, 5.494], [13.26, 12.085, 9.311], [5.218, 11.877, 4.021], [1.615, 2.204, 4.359], [7.957, 9.648, 2.937], [4.199, 5.205, 8.054], [13.877, 8.631, 6.609], [13.807, 6.141, 10.319], [11.682, 13.666, 0.674], [7.511, 9.047, 13.877], [2.788, 12.392, 0.479], [9.957, 5.038, 10.842], [9.087, 1.32, 2.652], [8.579, 12.147, 8.509], [8.956, 5.675, 1.665], [14.374, 5.822, 2.644], [1.407, 5.368, 13.692], [7.044, 12.833, 0.473], [2.428, 10.531, 5.116], [4.808, 12.322, 7.544], [5.743, 1.703, 13.443], [5.512, 13.483, 11.703], [8.743, 1.119, 10.384], [2.324, 12.831, 10.737], [0.685, 2.84, 9.662], [9.97, 12.265, 12.472]]}}, "structure_relaxed_by_dft": {"cubic_cell_side_angstrom": 15.244, "positions_angstrom": {"Sb": [[5.142, 7.136, 12.305], [6.305, 14.63, 9.06], [7.94, 5.347, 12.907], [1.01, 12.693, 3.785], [1.3, 10.261, 0.274], [11.091, 0.172, 7.01], [2.707, 14.237, 7.338], [5.494, 3.054, 2.904], [4.397, 7.461, 6.283], [0.155, 11.11, 11.277], [10.41, 7.326, 14.295], [0.612, 6.596, 8.0], [7.35, 5.451, 8.49], [0.839, 8.464, 3.898], [6.862, 7.563, 1.166], [7.887, 3.474, 15.12], [0.616, 14.265, 13.796], [9.247, 8.54, 10.815], [15.065, 15.011, 9.8], [10.677, 3.734, 4.757], [4.933, 1.978, 5.59], [2.965, 5.514, 11.271], [3.411, 15.02, 4.538], [14.199, 7.49, 0.269], [8.231, 6.57, 5.857], [11.072, 2.455, 11.85], [11.414, 14.827, 3.349], [11.856, 3.764, 0.886], [0.5, 11.09, 7.512], [13.128, 9.009, 10.114], [7.241, 14.46, 3.42], [10.736, 9.142, 8.452], [4.239, 10.892, 10.47], [14.656, 14.951, 1.141], [9.137, 11.262, 1.133], [1.222, 7.791, 11.727], [2.673, 3.738, 2.553], [12.28, 6.179, 5.457], [13.868, 0.903, 7.364], [15.129, 3.076, 12.682], [13.295, 3.264, 8.896], [8.13, 11.216, 11.167], [2.372, 1.452, 0.773], [10.75, 14.319, 9.764], [10.851, 8.44, 3.554], [8.075, 14.746, 13.101], [12.711, 5.503, 14.01], [5.085, 11.076, 1.508], [10.264, 1.855, 14.605], [6.787, 8.154, 9.374]], "Te": [[6.259, 3.655, 11.284], [13.038, 2.377, 4.303], [2.966, 8.508, 1.964], [14.274, 11.907, 13.761], [9.459, 12.763, 3.971], [13.742, 0.325, 12.298], [14.6, 10.814, 2.309], [3.925, 0.999, 8.936], [5.13, 5.785, 14.77], [11.852, 9.118, 0.872], [12.238, 9.272, 12.772], [3.645, 9.431, 13.036], [2.101, 6.183, 5.26], [12.032, 10.582, 4.818], [7.291, 0.519, 6.097], [10.264, 2.832, 7.496], [2.541, 9.148, 8.946], [2.453, 1.932, 13.171], [5.879, 6.12, 4.235], [14.497, 2.519, 0.495], [7.523, 9.162, 6.786], [10.91, 6.374, 7.941], [5.122, 0.733, 1.168], [14.409, 4.545, 6.564], [14.325, 13.094, 5.808], [13.515, 12.524, 9.594], [5.481, 12.031, 4.09], [1.437, 1.896, 4.344], [8.154, 9.548, 3.226], [4.572, 5.207, 8.017], [14.242, 8.68, 6.796], [14.088, 6.39, 10.443], [12.044, 14.009, 0.674], [7.844, 9.331, 14.401], [2.845, 12.662, 0.696], [10.282, 5.061, 11.289], [9.315, 1.332, 2.65], [8.933, 12.446, 8.655], [9.21, 5.855, 1.471], [14.528, 6.221, 2.727], [1.441, 5.654, 13.718], [7.054, 13.044, 0.515], [2.485, 10.874, 5.466], [4.938, 12.486, 7.737], [5.889, 1.957, 13.595], [5.723, 13.743, 11.828], [8.8, 1.07, 10.666], [2.341, 12.936, 11.057], [0.824, 2.897, 9.789], [10.017, 12.533, 12.736]]}}, "run_times": ["melt and quench on a learned NEP in LAMMPS, and an anneal on PET-MAD-S 1.6, 6 runs (100 atoms): 1,160 to 1,489 s each on 4 vCPUs (AMD EPYC).", "r²SCAN+rVV10 relaxation in VASP, 5 runs (100 atoms): 1,075 to 2,016 s each on 16 vCPUs (AMD EPYC, Intel Xeon).", "a step, with no result, 3 runs: 138 to 17,177 s each on 16 vCPUs (AMD EPYC, Intel Xeon).", "r²SCAN+rVV10 elastic constants in VASP, 5 runs (100 atoms): 1,208 to 2,444 s each on 16 vCPUs (AMD EPYC, Intel Xeon).", "HSE06 levels in VASP, 3 runs (100 atoms): 162 to 246 s each on 16 vCPUs (AMD EPYC, Intel Xeon).", "r²SCAN optical spectrum in VASP, 3 runs (100 atoms): 388 to 1,022 s each on 16 vCPUs (AMD EPYC, Intel Xeon)."]}